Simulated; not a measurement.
{"material": "amorphous Si₂₈Se₇₂", "family": "selector and phase-change alloys", "design": {"base": "Se", "second": "Si", "second_percent": 28, "third": null, "third_percent": 0, "fourth": null, "fourth_percent": 0}, "nominal_atomic_percent": {"Se": 72.0, "Si": 28.0}, "method": "One cell of this glass, which learned potentials quenched from the melt and DFT then relaxed. One cell's values scatter about the glass's. The melts were cooled under a load, which was chosen to bring six trial glasses near their measured densities. So fast a quench leaves more disorder than a real glass has, and the composition may really crystallise or unmix. VASP then calculated the cells in r²SCAN+rVV10 at one k-point, without spin. A cell counts as relaxed if no force is over 0.15 eV/Å. A learned potential proposes how the ions follow a strain or a field, and directions in which it slides are pinned. That can leave one cell's modulus a fifth too high. The moduli are Voigt's averages, an upper bound. Neighbours are counted within 0.4 Å of the sum of their covalent radii but not across four-membered rings, and their means are over the atoms. The mean bond length averages each kind of bond's median. The formation energy is from the elements' crystals and molecules, whose runs had their own cutoff and k-meshes, with no correction. The electrons' responses are plain r²SCAN's. The spectrum is of independent electrons on a finer mesh, with the empty bands raised by HSE06's shift. Tauc's line is fitted where α is 100,000 to 400,000 per cm. The index is at 1550 nm, from that spectrum alone. The index leaves out the defects' absorption, below the Tauc gap or under 0.25 eV in r²SCAN. A nearly gapless cell's index can be a fifth from the others'.", "check_against_measurements": {"summary": "Against measurements on chalcogenide films and glasses, this method's mean error, and its root-mean-square error in a change, were: density 3% low and 4% (32 cases, and 1 with no value); Young's modulus 14% low and 20% (32 cases); index 7% high and 11% (18 cases); dielectric constant κ 4% high and 24% (8 cases, and 2 with no value); Tauc gap 22% low and 29% (27 cases). Over amorphous materials of all sorts, they were 1% high and 2% for 50 bond lengths, and 1% high and 13% for 53 coordination numbers. Between like materials the Tauc gap did no better than predicting no change. There were too few cases to judge dielectric constant κ. No formation energy or thermal conductivity was compared.", "properties": {"density": {"bar": "met", "least_change_taken_as_resolved": "10%"}, "Young's modulus": {"bar": "missed, with an error in a change of 20%, against a bar of 13% and 44% for predicting no change", "least_change_taken_as_resolved": "22%"}, "refractive index": {"bar": "missed, with an error in a change of 11%, against a bar of 3.5% and 22% for predicting no change", "least_change_taken_as_resolved": "13%"}, "mean bond length": {"bar": "missed, with an error in a change of 2.7% among films, against a bar of 2% and 22% for predicting no change", "least_change_taken_as_resolved": "4%"}, "mean coordination number": {"bar": "missed, with an error in a change of 13% (15% among films), against a bar of 10% and 69% for predicting no change", "least_change_taken_as_resolved": "17%"}}, "failed": {"Tauc gap, between like materials": "an error in a change of 29%, against a bar of 9% and 24% for predicting no change"}}, "atoms_in_the_cell": {"Se": 72, "Si": 28}, "density_g_per_cm3": 3.332, "youngs_modulus_gpa": 9.407, "mean_coordination": 2.56, "mean_bond_length_angstrom": 2.298, "formation_energy_ev_per_atom": -0.339, "bulk_modulus_gpa": 7.98, "shear_modulus_gpa": 3.608, "failures": [], "structure_from_the_learned_potential": {"cubic_cell_side_angstrom": 14.761, "positions_angstrom": {"Se": [[12.735, 3.503, 2.246], [0.061, 13.273, 14.458], [11.595, 0.167, 0.646], [1.432, 3.528, 4.484], [6.68, 5.366, 11.083], [7.079, 7.239, 4.891], [0.466, 6.33, 7.84], [3.63, 4.808, 8.823], [5.291, 0.272, 14.293], [4.348, 5.459, 3.206], [1.181, 8.571, 8.141], [9.658, 5.323, 2.71], [2.96, 0.104, 13.759], [3.275, 13.202, 10.43], [4.885, 2.819, 6.022], [14.187, 2.252, 13.813], [2.046, 5.405, 12.098], [13.409, 9.933, 5.831], [1.297, 7.182, 4.91], [8.098, 9.045, 8.212], [7.222, 7.284, 0.944], [7.854, 2.196, 12.7], [1.988, 3.798, 0.763], [4.237, 1.788, 2.579], [12.921, 6.038, 7.525], [7.411, 14.759, 6.694], [10.671, 7.868, 5.256], [4.02, 2.678, 11.825], [6.528, 2.425, 9.157], [11.506, 2.211, 3.778], [2.619, 10.855, 13.398], [14.654, 2.353, 5.848], [1.299, 7.844, 2.641], [9.204, 4.435, 6.087], [11.02, 8.147, 1.021], [5.849, 4.055, 0.139], [1.941, 11.01, 5.292], [6.61, 12.356, 9.014], [11.251, 7.456, 12.084], [3.456, 7.305, 14.697], [12.114, 9.87, 9.44], [8.355, 9.426, 10.562], [7.102, 11.222, 5.537], [6.131, 11.998, 12.492], [0.124, 8.204, 11.277], [9.936, 3.797, 10.015], [0.135, 0.55, 2.673], [13.382, 4.774, 10.918], [12.478, 1.228, 10.9], [10.088, 12.226, 7.511], [4.664, 9.148, 3.019], [2.702, 12.504, 1.971], [4.496, 9.599, 10.502], [11.001, 1.136, 7.452], [13.946, 13.586, 6.036], [2.684, 0.039, 5.4], [9.021, 0.011, 10.088], [9.234, 0.248, 0.609], [14.709, 12.12, 10.873], [9.948, 13.748, 4.186], [10.963, 3.578, 13.642], [13.849, 11.643, 2.754], [6.634, 13.786, 3.073], [3.315, 2.731, 7.799], [8.316, 10.096, 2.717], [12.744, 12.173, 9.716], [8.949, 10.082, 13.716], [7.777, 2.213, 3.6], [14.359, 6.272, 14.487], [12.668, 10.481, 13.223], [12.473, 6.365, 5.223], [1.69, 12.004, 9.219]], "Si": [[2.303, 12.832, 14.516], [0.515, 13.198, 1.932], [12.267, 2.35, 0.305], [7.824, 13.306, 4.955], [3.478, 7.355, 2.217], [3.256, 2.122, 4.6], [4.039, 11.453, 11.743], [8.854, 8.877, 0.893], [14.526, 11.673, 4.923], [12.709, 3.053, 12.276], [1.839, 5.726, 14.335], [5.161, 3.882, 10.236], [9.142, 6.257, 4.718], [7.821, 3.4, 10.749], [9.608, 3.481, 4.035], [5.664, 2.34, 13.366], [8.588, 0.23, 2.811], [6.821, 8.378, 2.909], [10.598, 1.609, 9.667], [10.983, 9.049, 13.7], [6.491, 10.73, 10.619], [8.004, 11.24, 7.628], [0.467, 0.351, 4.931], [0.802, 9.15, 5.962], [9.345, 14.368, 7.86], [12.777, 9.039, 11.457], [14.671, 6.156, 12.23], [4.098, 3.847, 1.584]]}}, "structure_relaxed_by_dft": {"cubic_cell_side_angstrom": 14.775, "positions_angstrom": {"Se": [[12.714, 3.552, 2.279], [0.025, 13.283, 14.473], [11.552, 0.201, 0.706], [1.359, 3.507, 4.576], [6.671, 5.381, 11.11], [7.082, 7.273, 4.945], [0.476, 6.36, 7.844], [3.599, 4.839, 8.822], [5.267, 0.248, 14.252], [4.425, 5.473, 3.196], [1.22, 8.622, 8.152], [9.669, 5.351, 2.774], [2.901, 0.176, 13.877], [3.288, 13.277, 10.428], [4.865, 2.789, 6.049], [14.208, 2.257, 13.872], [2.065, 5.459, 12.12], [13.45, 9.877, 5.793], [1.282, 7.106, 4.906], [8.188, 9.046, 8.225], [7.233, 7.218, 1.0], [7.831, 2.194, 12.681], [1.961, 3.861, 0.81], [4.198, 1.802, 2.602], [12.946, 6.086, 7.56], [7.441, 14.762, 6.697], [10.663, 7.894, 5.333], [4.004, 2.64, 11.78], [6.526, 2.483, 9.114], [11.537, 2.264, 3.86], [2.731, 10.932, 13.447], [14.622, 2.29, 5.937], [1.341, 7.822, 2.641], [9.21, 4.458, 6.158], [11.024, 8.073, 0.918], [5.814, 4.013, 0.118], [1.967, 10.951, 5.249], [6.659, 12.344, 8.969], [11.215, 7.395, 12.004], [3.501, 7.321, 14.723], [12.171, 9.866, 9.33], [8.386, 9.424, 10.578], [7.217, 11.202, 5.506], [6.217, 12.069, 12.464], [0.056, 8.172, 11.196], [9.952, 3.801, 10.088], [0.059, 0.543, 2.692], [13.45, 4.728, 10.947], [12.518, 1.25, 10.879], [10.161, 12.263, 7.493], [4.705, 9.164, 3.027], [2.657, 12.518, 1.989], [4.505, 9.673, 10.521], [11.032, 1.146, 7.46], [13.985, 13.525, 6.066], [2.647, 0.031, 5.384], [9.018, 0.03, 10.086], [9.214, 0.472, 0.634], [14.75, 12.027, 10.895], [9.965, 13.802, 4.132], [10.976, 3.554, 13.664], [13.861, 11.621, 2.76], [6.623, 13.822, 3.104], [3.291, 2.738, 7.833], [8.374, 10.064, 2.686], [12.788, 12.142, 9.712], [8.878, 9.988, 13.682], [7.767, 2.257, 3.686], [14.388, 6.33, 14.502], [12.578, 10.468, 13.115], [12.496, 6.43, 5.254], [1.748, 11.968, 9.269]], "Si": [[2.278, 12.878, 14.549], [0.467, 13.213, 1.937], [12.282, 2.369, 0.351], [7.86, 13.318, 4.948], [3.526, 7.364, 2.23], [3.214, 2.126, 4.631], [4.096, 11.56, 11.745], [8.856, 8.813, 0.865], [14.565, 11.628, 4.922], [12.738, 3.038, 12.312], [1.852, 5.777, 14.366], [5.142, 3.907, 10.223], [9.138, 6.277, 4.791], [7.804, 3.419, 10.746], [9.616, 3.511, 4.095], [5.632, 2.323, 13.337], [8.56, 0.293, 2.831], [6.854, 8.369, 2.939], [10.614, 1.62, 9.683], [10.936, 8.992, 13.62], [6.531, 10.755, 10.615], [8.092, 11.236, 7.616], [0.419, 0.323, 4.946], [0.839, 9.099, 5.959], [9.372, 14.385, 7.863], [12.718, 9.001, 11.369], [14.686, 6.172, 12.244], [4.08, 3.854, 1.601]]}}, "run_times": ["melt and quench on a learned NEP in LAMMPS, and an anneal on PET-MAD-S 1.6, 6 runs (100 atoms): 852 to 1,388 s each on 4 vCPUs (AMD EPYC).", "r²SCAN+rVV10 relaxation in VASP, 6 runs (100 atoms): 338 to 1,317 s each on 16 vCPUs (AMD EPYC, Intel Xeon).", "r²SCAN response to a field in VASP, 4 runs (100 atoms): 1,826 to 3,487 s each on 16 vCPUs (AMD EPYC).", "r²SCAN+rVV10 force constants in VASP, 4 runs (100 atoms): 568 to 678 s each on 16 vCPUs (AMD EPYC).", "r²SCAN+rVV10 elastic constants in VASP, 6 runs (100 atoms): 761 to 1,669 s each on 16 vCPUs (AMD EPYC).", "HSE06 levels in VASP, 4 runs (100 atoms): 177 to 653 s each on 16 vCPUs (AMD EPYC).", "r²SCAN optical spectrum in VASP, 4 runs (100 atoms): 422 to 841 s each on 16 vCPUs (AMD EPYC, Intel Xeon)."]}